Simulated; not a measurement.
{"formula": "Dy2Hf2Mo7O28", "space_group": "C2/c", "property": "relaxed structure and formation energy", "method": {"name": "r²SCAN", "program": "our DFT code", "known_error": "On compounds of trivalent lanthanides with 4f in the core in our tests, it missed measured volumes by 1.5% and five formation enthalpies by 0.1 eV per atom on average. Its competing phases and elements may have used any of our builds. Put on one zero, their energies agreed within 0.13 meV per atom in nine of ten, but about one magnetic run in fifty ended in another state."}, "notes": ["The values with spin–orbit coupling rest on a further run, with no atom moved. All the others leave it out.", "The hull is built from a list of measured and predicted phases of these elements, in the same method. Most of those were relaxed by a learned potential and then loosely by DFT, which in a few left the potential's cell as it was.", "A label such as Mo1 counts that element's sites, in the structure's order.", "Our list of phases has no other structure of this formula, so none was compared.", "Dy is calculated as trivalent, with its 4f electrons held in the core, so their moment and levels are left out. Its PAW file is pslibrary's, regenerated with an added f projector that was set by agreement with VASP.", "Holding 4f in the core leaves false steps in formation energy from one lanthanide to the next. In our tests against measurement, and relative to La₂O₃, the sesquioxides in plain r²SCAN are bound too weakly by 0.4 eV for each Pr, 0.25 for Nd and 0.1 for Sm, and too strongly by up to 0.1 for Tb to Er and 0.2 for Tm. Gd's and Lu's, with 4f in the valence, are 0.15 and 0.2 too weak on that scale. The steps are smaller in alloys. The energy above the hull mostly cancels these steps. A frozen 4f shell overstates the lanthanides' contraction. In our r²SCAN tests against measured cells, insulators' volumes were typically 2% too large with Pr or Nd and 1 to 2% too small with Dy to Tm, against 0.5% too large with Y, La or Lu.", "The gap in r²SCAN is usually too narrow, but the 4f levels that are left out, above all Pr's and Tb's, can really lie inside a wide gap, and make the real one narrower still.", "Its values with spin–orbit coupling are our DFT code's without it, plus the changes that VASP finds in r²SCAN, since our DFT code can't add it with our PAW files that hold 4f electrons in the core."], "values": {"formation_energy_eV_per_atom": -2.64, "energy_above_hull_meV_per_atom": 0, "band_gap_eV": 3.63, "gap_is_direct": false, "least_direct_gap_eV": 3.65, "density_g_per_cm3": 4.59, "volume_Å3_per_atom": 16.7, "magnetic_order_without_4f_moments": "none", "formation_energy_with_spin_orbit_eV_per_atom": -2.634, "band_gap_with_spin_orbit_eV": 3.62, "least_direct_gap_with_spin_orbit_eV": 3.64, "dimensions_of_bonding": 3, "is_polar": false, "nearest_neighbours_Å": {"Mo–O": 1.73, "Hf–O": 2.03, "Dy–O": 2.26}, "neighbours": {"Dy": "8 O at 2.26 to 2.43 Å", "Hf": "6 O (1 at 2.03, 2 at 2.06 and 3 at 2.09 Å) [HfO₆ octahedron, angles 83 to 98°]", "Mo1, Mo2, Mo3 and Mo4": "4 O at 1.73 to 1.83 Å [MoO₄ tetrahedron]", "O1, O4, O5, O6, O9, O10, O13 and O14": "1 Mo at 1.73 to 1.75 Å and 1 Dy at 2.26 to 2.43 Å", "O2, O3, O7, O8, O11 and O12": "1 Mo at 1.79 to 1.83 Å and 1 Hf at 2.03 to 2.09 Å (Mo–O–Hf 127 to 166°)"}, "shortest_distances_of_other_pairs_Å": {"Hf–Mo": 3.46, "Dy–Mo": 3.93}, "lowest_mixture_of_other_formulas": [{"formula": "HfMo2O8", "space_group": "P-31c", "share_of_atoms": 0.564, "formation_energy_eV_per_atom": -2.551, "structure_is_from": "the Materials Project"}, {"formula": "Dy2Mo3O12", "space_group": "C2/c", "share_of_atoms": 0.436, "formation_energy_eV_per_atom": -2.746, "structure_is_from": "the Materials Project"}], "energy_above_that_mixture_meV_per_atom": -4}, "measured": ["Measured at an unlisted temperature: a = 20.661 Å, b = 9.816 Å, c = 13.796 Å and β = 113.47° (Zhurnal Strukturnoi Khimii 45, 692, 2004; COD 1539117). The relaxed volume is 1.5% larger. In the measured cell, the relaxed fractional coordinates put every atom within 0.16 Å of its measured place.", "Measured: volume 16.45 Å³/atom (diffraction)."], "structure": {"cell": {"a": 20.757, "b": 9.854, "c": 13.82, "beta": 112.87}, "sites": [["Dy", "8f", 0.1369, 0.0106, 0.4348], ["Hf", "8f", 0.1156, 0.4649, 0.6852], ["Mo", "4e", 0, 0.2917, 0.25], ["Mo", "8f", 0.0605, 0.131, 0.6463], ["Mo", "8f", 0.1594, 0.3837, 0.9769], ["Mo", "8f", 0.2435, 0.2614, 0.3286], ["O", "8f", 0.0202, 0.0522, 0.8927], ["O", "8f", 0.0415, 0.3955, 0.184], ["O", "8f", 0.0451, 0.3131, 0.6244], ["O", "8f", 0.0621, 0.1919, 0.3437], ["O", "8f", 0.1065, 0.1011, 0.7803], ["O", "8f", 0.1075, 0.0626, 0.5764], ["O", "8f", 0.1164, 0.4902, 0.0399], ["O", "8f", 0.1276, 0.4268, 0.8403], ["O", "8f", 0.1435, 0.2139, 0.9948], ["O", "8f", 0.1874, 0.1355, 0.335], ["O", "8f", 0.1944, 0.3884, 0.2365], ["O", "8f", 0.1911, 0.3146, 0.7097], ["O", "8f", 0.2178, 0.1635, 0.5487], ["O", "8f", 0.2485, 0.4146, 0.0317]], "relaxed_in": "r²SCAN", "before_relaxation": {"source": "a measured one from the Crystallography Open Database", "space_group": "C2/c", "cell": {"a": 20.661, "b": 9.816, "c": 13.796, "beta": 113.47}, "sites": [["Dy", "8f", 0.1375, 0.0119, 0.4375], ["Hf", "8f", 0.1148, 0.4636, 0.6857], ["Mo", "4e", 0, 0.2942, 0.25], ["Mo", "8f", 0.0609, 0.1275, 0.6466], ["Mo", "8f", 0.1578, 0.3857, 0.9763], ["Mo", "8f", 0.2439, 0.2573, 0.3272], ["O", "8f", 0.019, 0.0422, 0.8987], ["O", "8f", 0.0373, 0.3977, 0.1762], ["O", "8f", 0.0461, 0.3119, 0.625], ["O", "8f", 0.064, 0.1971, 0.3434], ["O", "8f", 0.1034, 0.1019, 0.7838], ["O", "8f", 0.1113, 0.0578, 0.5834], ["O", "8f", 0.1172, 0.4931, 0.0426], ["O", "8f", 0.1235, 0.4239, 0.8402], ["O", "8f", 0.1428, 0.2167, 0.9956], ["O", "8f", 0.1879, 0.1306, 0.332], ["O", "8f", 0.191, 0.387, 0.2378], ["O", "8f", 0.1947, 0.315, 0.7221], ["O", "8f", 0.2141, 0.177, 0.5461], ["O", "8f", 0.2475, 0.4187, 0.032]]}}, "notes_on_the_results": {"notes": ["DFT reaches this structure both by itself and after a learned potential has taken the relaxation's first steps. No distortion of lower symmetry was looked for, except any that an order of spins or orbitals brings, so the crystal may be unstable against one.", "Through its 8 O, Dy shares corners with 8 Mo. Through its 6 O, Hf shares corners with 6 Mo. Through their 4 O, Mo1, Mo3 and Mo4 each share corners with 2 Dy and 2 Hf. Through its 4 O, Mo2 shares corners with 3 Dy and 1 Hf.", "The formation energy is relative to hcp Dy (taken without spin, though weak 5d moments would lower that metal by about 20 meV per atom in r²SCAN with 4f frozen), hcp Hf, bcc Mo and O₂ molecules.", "The relaxed crystal is itself among the listed phases, one from the Materials Project, and the Materials Project or the COD lists a sample in its space group.", "No moments survive from a start with parallel spins.", "The band gap is indirect, from the zone-boundary point k = (1, 0, 0) to a point near k = (0.83, 0.28, −0.42). At their nearest, the two edges' k-points lie 0.29 Å⁻¹ apart. The least direct gap lies at a point near k = (0.78, 0.3, −0.29). Here k is in the reciprocal axes of the conventional cell.", "In VASP's r²SCAN, the gap with spin–orbit coupling is 3.60 eV, against 3.61 eV without it."]}, "run_times": {"relaxation_and_ground_state": ["The learned potential PET-OMat, first guess at the structure, which DFT may not use (78 atoms): 29 s on 4 vCPUs (AMD EPYC).", "Our DFT code, r²SCAN single point, 3 runs (78 atoms): from 59 s (12 k-points, spin-polarised) to 1.8 min (36 k-points) on 16 vCPUs (Intel Xeon), summing to 3.8 min.", "Our DFT code, r²SCAN relaxation, 2 runs (78 atoms): 53 s (9 k-points, 7 steps) and 69 s (12 k-points, 10 steps) on 16 vCPUs (Intel Xeon).", "Our DFT code, r²SCAN single point with band energies, 4 runs (78 atoms, 12 k-points): from 42 s (bands at 29 k-points) to 2.7 min (bands at 55 k-points) on 16 vCPUs, summing to 5.5 min."]}}